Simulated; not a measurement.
{"formula": "Cr2PdC", "space_group": "R3m", "property": "magnetic ordering temperature, exchange couplings and magnons", "method": {"name": "r²SCAN linear response, with a classical Monte Carlo", "program": "The DFT code and UppASD 6.0.2"}, "notes": ["The spins are turned slightly, with all the electrons free to relax, and the energy is mapped on E = −Σ J e·e over pairs of unit vectors, so a positive J favours parallel spins.", "The Curie–Weiss temperature is much rougher than an ordering temperature, and can have the wrong sign where couplings compete.", "A coupling's neighbours are the number of such pairs that an atom of its first site has, on average.", "An element's sites are numbered as they come in the structure.", "The remaining notes are on the crystal's structure and ground state.", "r²SCAN puts the magnetic metals Cr, Fe and Co too low in energy beside many of their compounds, so one that has been made can seem unstable, most of all where that element is among its competing phases.", "r²SCAN can give a metal moments that are too large, or that the real one lacks, and can choose the wrong order."], "caution": "Some of these results are doubtful; see the notes after them.", "values": {"curie_temperature_K": 571, "mean_field_temperature_K": 824, "curie_weiss_temperature_K": -659, "model_keeps_the_order": true, "magnon_bandwidth_meV": 256, "mean_spins_with_what_they_induce_μB": {"Cr1": 2.48, "Cr2": 2.64}, "chief_couplings": [{"pair": "Cr1–Cr2", "distance_Å": 2.71, "neighbours": 3, "spins": "opposed", "J_meV": -4.3}, {"pair": "Cr1–Cr2", "distance_Å": 4.01, "neighbours": 3, "spins": "opposed", "J_meV": -30.7}, {"pair": "Cr1–Cr2", "distance_Å": 4.24, "neighbours": 1, "spins": "opposed", "J_meV": -12.5}, {"pair": "Cr1–Cr2", "distance_Å": 4.98, "neighbours": 6, "spins": "opposed", "J_meV": -5.0}, {"pair": "Cr1–Cr2", "distance_Å": 8.89, "neighbours": 12, "spins": "opposed", "J_meV": -1.1}, {"pair": "Cr1–Cr1", "distance_Å": 2.95, "neighbours": 6, "spins": "parallel", "J_meV": 24.4}, {"pair": "Cr2–Cr2", "distance_Å": 2.95, "neighbours": 6, "spins": "parallel", "J_meV": 29.6}, {"pair": "Cr2–Cr2", "distance_Å": 5.11, "neighbours": 6, "spins": "parallel", "J_meV": -12.4}, {"pair": "Cr2–Cr2", "distance_Å": 5.9, "neighbours": 6, "spins": "parallel", "J_meV": -15.3}]}, "structure": {"cell": {"a": 2.952, "c": 19.051}, "sites": [["Cr", "3a", 0, 0, 0], ["Cr", "3a", 0, 0, 0.2227], ["Pd", "3a", 0, 0, 0.4436], ["C", "3a", 0, 0, 0.6114]], "relaxed_in": "r²SCAN", "starting_structure": "a calculated one from the Alexandria database"}, "ground_state": {"method": "r²SCAN", "program": "dft", "energy_above_hull_meV_per_atom": 86, "magnetic_order": "ferrimagnetic"}, "notes_on_the_results": {"notes": ["In this calculation it is a metal.", "All of one atom's couplings add up to: Cr1 +210, Cr2 +216 meV. In such a sum each counts as positive where it favours this order. The model fades them out between 12 and 24 Å, and each sum is of the faded ones, though the chief couplings are given whole. Couplings that aren't listed change these sums markedly. In the model, parallel spins lie 192 meV per spin above this order, with the structure held.", "In the model this order is stable against every small turn, so no spiral, canting or other order lies lower.", "Couplings that oppose this order cancel 54% of those that favour it. The Monte Carlo's figure is sensitive to errors in that share. In a ferrimagnet the Curie–Weiss temperature describes only the susceptibility far above the transition, and says little about the transition itself.", "The magnons are from linear spin-wave theory without anisotropy, and the long waves' energy doesn't go as the square of their wavevector, so no stiffness is given for them. The higher magnons would be broadened by the electrons' spin flips.", "The response is on a k-mesh of 2,646 points, with a smearing of 0.1 eV.", "A metal's distant couplings converge slowly. In our test on 142 metals of up to 16 atoms, by the force theorem, a k-mesh 1.5 times as fine, with the couplings faded out by 36 Å, changed the mean-field temperature by a median 1%. It changed those stiffnesses and magnon speeds that we would give as values by a median 3%, and one in ten by over 14%, and it reversed the order's stability against small turns in 9 of the metals."]}, "run_times": {"this_property": ["r²SCAN single point (4 atoms, 432 k-points, spin-polarised, light settings): 6 s on 4 vCPUs (Intel Xeon).", "r²SCAN single point with exchange couplings (4 atoms, 2,646 k-points, spin-polarised): 11 min on 4 vCPUs (Intel Xeon).", "UppASD, classical Heisenberg Monte Carlo temperature scan with the model's ground state and spin waves (2 spins and 2,432 couplings per cell, supercells of some thousands of spins): 9.1 min on 4 vCPUs (AMD EPYC).", "Together these used 82 vCPU-minutes."]}}